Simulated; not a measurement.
{"step": "Rh(C2H4)2(Cp)* → Rh(C2H4)(Cp)* + C2H4*", "covered_by": "H*, 20 in the cell, or 12.7 a nm²", "abbreviations": {"Cp": "cyclopentadienyl, C5H5"}, "face": "Rh(111)", "about": "Part of a network of reactions for the thermal atomic layer deposition of Rh on itself. The slab was cut from the crystal at rev-vdW-DF2's lattice (a = 3.811 Å), and is 6.6 Å thick, with its lowest 50% of atoms held. In rev-vdW-DF2's tests of this slab with Cl, CO and an adatom, a finer k-mesh than the energies' moved an energy of adsorption by up to 0.01 eV (0.6%), a wider cell (where the site was the same) by 0.04 eV (2.1%), and more held layers by 0.06 eV (3.0%), where the percentages are of those energies' mean size. The clean slab has no moment in rev-vdW-DF2, but r²SCAN+rVV10 has a magnetic state that is 3 meV an atom lower, which isn't used.", "method": "Plane-wave PAW DFT in our DFT code. rev-vdW-DF2 made the structures and vibrations, from starts that learned potentials proposed, and r²SCAN+rVV10, optB88-vdW and RPBE are single points on those structures. optB88-vdW is close kin to rev-vdW-DF2, so their agreement shows little. RPBE has no dispersion, so it binds large fragments too weakly, to the slab and to each other. A star marks what is adsorbed. Energies are electronic, with no zero-point energy unless they say so. PET-MAD ran with D3 dispersion. The slab is Rh100, with its lowest 50 atoms held, in a cell of 1.57 nm² by 27.5 Å, with a dipole correction. Its k-mesh is 2×2 shifted for structures and 3×3 for energies, which are extrapolated from a Gaussian smearing of 0.2 eV. Each energy had a search for lower electronic states. rev-vdW-DF2's also tested for a magnet, and the other methods have spin only where it found one. In a bond or a structure the slab's atoms are marked (s) and the layer's (l), and z is from the slab's highest atom under the layer alone. Atoms count as bonded within 1.22 times the sum of their covalent radii plus 0.1 Å, and hollows of different stacking aren't told apart. Wavenumbers are with the slab held still, so by the reduced mass the stretch of a bond to one of its atoms is too low, by up to about half where that atom is much the lighter. The layer is held still too, so the stretch of a heavy atom's bond to one of its light atoms can be several times too low. The layer's copies are spectators, and whatever the equation names is added to them. Every structure has that same count, which stay whole on the slab but are arranged anew, and its energy is taken against the layer alone, as its own search arranged it, which needn't be the lowest way. What is added can squeeze the spectators into the rest of a small cell, which can cost more than on a wide face at this coverage. Only a metal atom that is added, bare or in a complex, may bond to spectators, and not if one of its ligands is their like. Any other bond to one counts as another species, and so as another step. Whether such a layer would form, or last at a process's temperature, isn't tested here. Each reactant and product is at its lowest found, in a cell of its own with the whole layer. But Rh(C2H4)2(Cp)* was sought by landing the free molecule, so a lower form may lie behind a barrier. A path may pass through such a form, and the values still count from the given one.", "the_layer_alone_in_rev-vdW-DF2": {"copies_by_their_bonds": {"H to 3 Rh": 20}}, "search": "The learned potential PET-MAD began 32 scans, tried tops in 96 further arrangements of the spectators, and refined the lowest. DFT tried 3 of its lowest paths, and a lower one may exist. Moves between sites, of the spectators too, are taken to be faster than the step.", "known_errors": ["Against 15 barriers of small molecules on Ru, Rh, Ir and NiAl, derived from measurements (three are those of functionals that match molecular beams, one of them RPBE), the mean absolute error was 0.41 eV (46% of the mean size) in rev-vdW-DF2, 0.50 (55%) in r²SCAN+rVV10, 0.35 (39%) in optB88-vdW and 0.16 (18%) in RPBE. On average rev-vdW-DF2 put the 7 from the gas 0.56 eV (77%) too low, the 5 splittings on the surface 0.29 eV (31%) too low and the 3 recombinations 0.28 eV (22%) too high. In rev-vdW-DF2, 29 differences between them of over 0.2 eV (0.87 on average) were 58% off, and 86% had the right sign. So rev-vdW-DF2 missed our pass mark (0.2 eV and 25%, with differences under 50% off and 85% right in sign). RPBE met it. Trends between faces are barely tested. No measured case had a halogen, a precursor or a large ligand, or was on Mo or a silicide.", "In all 26 whole reactions that were checked against tabulated enthalpies (of metal halides, carbonyls and RuO₄), all four methods put the way from the gaseous precursor to the film too far uphill, by a mean 1.6 to 1.9 eV a molecule (47% to 57% of the mean size). Their spread doesn't show this error, and how it's shared among the steps is unknown.", "That check is of clean faces. Among spectators only two values were checked, water's binding among O on Ru and CO's barrier to burning among O on Rh (with 0.44 of a layer, against the measured 0.5), and the mean absolute error was 0.18 eV (20% of the mean size) in rev-vdW-DF2, 0.33 (37%) in r²SCAN+rVV10, 0.18 (21%) in optB88-vdW and 0.27 (30%) in RPBE. These are too few for a pass.", "A lower arrangement may exist. A fragment that is no step's reactant has seldom had such a start.", "Of 161 random states and tops on covered faces, a search twice as long from another seed found one lower by over 0.1 eV for 29 (18%), by 1.12 eV at most, and only a higher one for 25. It found one for 1 of the 2 that had none.", "In 14 random cases with no spin in the narrower cells, VASP's r²SCAN+rVV10 gave the saddles' heights over their two ends within 0.008 eV of this program's on average (1.0% of their mean size), and 0.04 eV at worst."], "outcome": "On the lowest proposed path DFT couldn't converge this step's saddle, so the barrier is only an estimate, which may be too high or too low. The top is no stationary point: DFT relaxed it with its reacting coordinates held where PET-MAD's path was highest, and with springs on any other bond within the adsorbate that was about to part. Its distances from the slab were held too, as a first relaxation slid away from that point or was otherwise unsound. ", "top_above_the_reactants_eV": {"clean": {"r²SCAN+rVV10": 1.58, "optB88-vdW": 1.51, "RPBE": 1.5}}, "top_above_the_free_molecule_eV": {"clean": {"r²SCAN+rVV10": -0.19, "optB88-vdW": 0.13, "RPBE": 1.76}}, "in_rev-vdW-DF2": {"apart": {"Rh(C2H4)2(Cp)*": "C to 1 Rh (×3)"}, "at_the_top": {"bonds_to_the_slab_Å": {"C18–Rh(s)": [2.22], "C20–Rh(s)": [2.14], "C22–Rh(s)": [2.21]}, "own_bonds_Å": {"C2–C5": 1.33, "Rh1–C8": 2.08, "Rh1–C11": 2.08, "C8–C11": 1.42, "Rh1–C14": 2.09, "Rh1–C16": 2.12, "C14–C16": 1.45, "Rh1–C18": 2.45, "C16–C18": 1.45, "Rh1–C20": 2.48, "C18–C20": 1.49, "Rh1–C22": 2.48, "C14–C22": 1.46, "C20–C22": 1.49}, "bader_charge_e": 0.17, "bader_charges_e": {"Rh1": 0.39, "C2": -0.05, "C5": -0.06, "C8": -0.09, "C11": -0.1, "C14": -0.06, "C16": -0.06, "C18": -0.13, "C20": -0.16, "C22": -0.11}, "work_function_eV": {"the_layer_alone": 5.44, "with_it": 4.3}, "to_the_nearest_spectators_Å": ["H19–H(l) 2.30", "H23–H(l) 2.52", "C22–H(l) 2.56"]}}, "notes": ["In RPBE the reactant lies above the free molecule at this structure, so barriers and rates from that state mean little there."], "doubts": ["The barrier to getting through the layer from the gas has no estimate here, and may be what limits this step."], "run_times": ["a search for a fragment's layers with the learned potential PET-MAD (137 atoms): 1,607 s on 16 vCPUs (AMD EPYC).", "anneals by molecular dynamics, and relaxations with a learned potential, and not DFT (120 atoms): 125 s on one shared H100.", "relaxations with a learned potential, and not DFT (120 atoms): 1 s on one shared H100.", "rev-vdW-DF2 relaxation of a slab in our DFT code, 4 runs (120 atoms): 61 to 103 s each on 16 vCPUs (AMD EPYC).", "rev-vdW-DF2 single point on a slab in our DFT code, with a search for lower electronic states, 4 runs (120 to 143 atoms): 51 to 1,011 s each on 16 vCPUs (AMD EPYC).", "a search for a fragment's poses with the learned potential PET-MAD (123 atoms): 1,338 s on 16 vCPUs (AMD EPYC).", "a search for a step's saddles with the learned potential PET-MAD, 2 runs (123 to 143 atoms): 4,425 to 5,102 s each on 16 vCPUs (AMD EPYC, Intel Xeon).", "a search for a fragment's poses among spectators with the learned potential PET-MAD (143 atoms): 1,016 s on 16 vCPUs (Intel Xeon).", "rev-vdW-DF2 search for a saddle and its ends in our DFT code, with the learned potential PET-MAD choosing the steps, 2 runs (143 atoms): 12,221 to 14,173 s each on 16 vCPUs (AMD EPYC, Intel Xeon).", "r²SCAN+rVV10 single point on a slab in our DFT code, with a search for lower electronic states, 2 runs (120 to 143 atoms): 526 to 568 s each on 16 vCPUs (AMD EPYC, Intel Xeon).", "optB88-vdW single point on a slab in our DFT code, with a search for lower electronic states, 2 runs (120 to 143 atoms): 106 to 157 s each on 16 vCPUs (AMD EPYC).", "RPBE single point on a slab in our DFT code, with a search for lower electronic states, 2 runs (120 to 143 atoms): 122 to 418 s each on 16 vCPUs (AMD EPYC, Intel Xeon).", "rev-vdW-DF2 relaxation of a held top in our DFT code, with the learned potential PET-MAD choosing the steps (143 atoms): 157 s on 16 vCPUs (Intel Xeon).", "rev-vdW-DF2 force constants of an adsorbate by finite differences in our DFT code, 4 runs (143 atoms): 1,073 to 1,864 s each on 16 vCPUs (AMD EPYC)."]}